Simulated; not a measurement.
{"formula": "KDy2Cl7", "space_group": "P2_1/c", "property": "dielectric response", "method": {"name": "r²SCAN perturbation theory for the field, and r²SCAN+rVV10 finite displacements for the vibrations, at 0 K", "program": "our DFT code", "known_error": "In our tests against measurements, in r²SCAN, electronic permittivities of main-group and closed-shell compounds were typically 4% too high (65 crystals), and static ones under 20 were 4% off (85, mostly measured at room temperature), but no tested crystal had 4f in the core without being an oxide."}, "notes": ["The indices and the reflectance, at normal incidence, hold well below the gap and above the vibrations, and the polarisability is by Clausius and Mossotti's relation. A single permittivity is a mean over directions, and the single index and the reflectance follow from the mean electronic permittivity. The principal indices are listed lowest first, and the birefringence is their spread.", "Tensors have x along a and y in the plane of a and b, and a Born tensor is that of the atom at its site's listed position, with a row for each direction of the field. An element's sites are numbered in the structure's order.", "The listed frequencies are harmonic, at Γ and transverse, with each degenerate set given once. Stability away from Γ wasn't calculated.", "The remaining notes are on the crystal's structure and ground state.", "Dy is calculated as trivalent, with its 4f electrons held in the core, so their moment and levels are left out. Its PAW file is pslibrary's, regenerated with an added f projector that was set by agreement with VASP.", "The gap in r²SCAN+rVV10 is usually too narrow, but the 4f levels that are left out, above all Pr's and Tb's, can really lie inside a wide gap, and make the real one narrower still."], "caution": "Some of these results are doubtful; see the notes after them.", "structure": {"cell": {"a": 6.82, "b": 12.525, "c": 12.459, "beta": 90.4}, "sites": [["K", "4e", 0.3018, 0.2089, 0.4591], ["Dy", "4e", 0.2097, 0.6614, 0.7532], ["Dy", "4e", 0.2872, 0.5363, 0.2626], ["Cl", "4e", 0.0153, 0.6713, 0.3349], ["Cl", "4e", 0.0627, 0.067, 0.6217], ["Cl", "4e", 0.0605, 0.0918, 0.8852], ["Cl", "4e", 0.2357, 0.6844, 0.0994], ["Cl", "4e", 0.4222, 0.5223, 0.8716], ["Cl", "4e", 0.4556, 0.5707, 0.6132], ["Cl", "4e", 0.5072, 0.7085, 0.3197]], "relaxed_in": "r²SCAN+rVV10", "starting_structure": "a measured one from the Crystallography Open Database"}, "values": {"static_permittivity": 7.01, "electronic_permittivity": 3.0, "ionic_permittivity": 4.0, "refractive_index": 1.73, "principal_refractive_indices": [1.678, 1.753, 1.768], "birefringence": 0.09, "reflectance_below_the_gap": 0.072, "electronic_polarisability_Å3_per_formula_unit": 25.4, "static_permittivity_tensor": [[7.46, 0, 0.66], [0, 7.39, 0], [0.66, 0, 6.16]], "electronic_permittivity_tensor": [[3.07, 0, -0.02], [0, 3.13, 0], [-0.02, 0, 2.82]], "born_charges_e": [{"site": "K", "mean": 1.27, "tensor": [[1.28, -0.03, -0.03], [-0.02, 1.23, -0.01], [-0.07, -0.09, 1.31]]}, {"site": "Dy1", "mean": 3.42, "tensor": [[3.71, 0.01, -0.06], [0.1, 3.83, -0.01], [-0.04, -0.08, 2.73]]}, {"site": "Dy2", "mean": 3.43, "tensor": [[3.68, 0.04, 0.02], [-0.14, 3.94, -0.06], [-0.01, -0.01, 2.66]]}, {"site": "Cl1", "mean": -1.15, "tensor": [[-1.14, 0.08, 0.34], [0.11, -1.58, 0.02], [0.32, 0, -0.73]]}, {"site": "Cl2", "mean": -1.17, "tensor": [[-1.42, 0.56, 0.02], [0.57, -1.04, 0.15], [0.06, 0.13, -1.04]]}, {"site": "Cl3", "mean": -1.15, "tensor": [[-1.42, 0.55, -0.17], [0.53, -1.09, -0.1], [-0.13, -0.14, -0.93]]}, {"site": "Cl4", "mean": -1.16, "tensor": [[-0.73, 0.09, -0.01], [0.15, -1.5, -0.02], [0.01, -0.04, -1.24]]}, {"site": "Cl5", "mean": -1.17, "tensor": [[-1.37, 0.51, 0.12], [0.51, -1.17, 0.12], [0.1, 0.14, -0.98]]}, {"site": "Cl6", "mean": -1.16, "tensor": [[-1.41, 0.58, 0.06], [0.58, -1.07, 0.02], [0.03, 0.05, -1.01]]}, {"site": "Cl7", "mean": -1.17, "tensor": [[-1.19, -0.05, -0.28], [-0.02, -1.53, -0.06], [-0.27, -0.08, -0.78]]}], "infrared_active_frequencies_cm-1": [26, 31, 33, 41, 45, 53, 57, 67, 75, 79, 80, 83, 89, 93, 94, 101, 108, 110, 110, 117, 118, 120, 127, 130, 138, 142, 150, 150, 156, 171, 174, 175, 177, 183, 186, 198, 199, 202, 202, 209, 210, 219, 220, 221, 228, 229, 234, 238, 239, 241, 245, 253, 253, 269, 271, 276, 279], "permittivity_that_each_adds": [0.03, 0.03, 0.56, 0.0, 0.01, 0.15, 0.0, 0.11, 0.02, 0.01, 0.08, 0.0, 0.12, 0.02, 0.01, 0.18, 0.02, 0.02, 0.01, 0.02, 0.04, 0.09, 0.01, 0.06, 0.02, 0.15, 0.22, 0.54, 0.13, 0.01, 0.01, 0.04, 0.14, 0.0, 0.01, 0.0, 0.23, 0.01, 0.18, 0.02, 0.03, 0.0, 0.09, 0.28, 0.0, 0.26, 0.0, 0.0, 0.0, 0.0, 0.01, 0.0, 0.0, 0.0, 0.0, 0.01, 0.0], "other_optical_frequencies_cm-1": [16, 21, 22, 37, 38, 46, 48, 52, 57, 63, 69, 70, 75, 77, 80, 88, 95, 95, 106, 108, 112, 116, 120, 123, 127, 130, 132, 135, 144, 151, 152, 158, 175, 175, 179, 181, 191, 192, 197, 199, 203, 205, 208, 214, 221, 222, 227, 234, 242, 244, 248, 249, 251, 256, 257, 265, 270, 271, 277, 279], "highest_polar_longitudinal_frequency_cm-1": 281}, "ground_state": {"method": "r²SCAN+rVV10", "program": "our DFT code", "energy_above_hull_meV_per_atom": 0, "magnetic_order_without_4f_moments": "none"}, "notes_on_the_results": {"notes": ["Of the 4.00 that the ions add to the mean permittivity, 0.56 comes from the vibration at 33 cm⁻¹ (kinetic energy 83% Cl and 16% K) and 0.54 from that at 150 cm⁻¹ (59% Cl, 25% Dy and 16% K). The polar vibrations' mean frequency, weighted by what each adds and taken over inverse squares, is 72 cm⁻¹. That leaves out those under 33 cm⁻¹, which together add only 0.06.", "The lowest optical vibration's kinetic energy is 49% Dy and 49% Cl, and the highest one's 87% Cl and 13% Dy.", "The lowest frequency is too near zero to tell whether the crystal would distort, since for such a vibration a real one under 20 cm⁻¹ can't be told from an imaginary one.", "The structure's symmetry forbids piezoelectricity.", "The remaining notes are on the crystal's structure and ground state.", "The crystal's relaxation moved far from the starting structure."]}, "run_times": {"this_property": ["Our DFT code, r²SCAN+rVV10 finite-difference Γ-point phonons with their ground state (40 atoms, 8 k-points): 4.8 h on 16 vCPUs (Intel Xeon).", "Our DFT code, r²SCAN DFPT permittivity and Born charges with their ground state (40 atoms, 8 k-points, 48-point k-mesh for the field's response in a reduced basis): 13 min on 16 vCPUs (Intel Xeon).", "Together these used 79 vCPU-hours."]}}